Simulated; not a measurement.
{"formula": "MnAl6", "space_group": "Cmcm", "property": "dilute substitutional solute", "of": {"solute": "Si"}, "method": {"name": "r²SCAN supercell, relaxed in a fixed cell and corrected for its strain", "program": "dft", "known_error": "In pure non-magnetic metals, plain r²SCAN missed 22 measured heats of solution by 0.13 eV on average and up to 0.5, 32 changes of volume by 0.6 Å³ and up to 3.8, with transition metals' the worst, and 18 bindings with a vacancy by 0.07 eV and up to 0.2, and all three heats at saturation were 0.3 to 0.7 eV too high; no compound was checked; no magnet was checked in this functional."}, "notes": ["One atom of Si took the place of one of Al or Mn in an antiferromagnetic supercell of 56 atoms that repeats every 9.9 Å, and the atoms were relaxed in the fixed cell. Each of four unlike sites was calculated.", "An element's sites are numbered in the order in which the structure lists them.", "The remaining notes are on the crystal's structure and ground state.", "r²SCAN can give a metal moments that are too large, or that the real one lacks, and can choose the wrong order."], "values": {"replaces": "Al", "site": ["Al", "8e", 0.1748, 0, 0], "heat_of_solution_from_its_element_eV": 0.3, "chemical_potential_of_the_replaced_atom_for_that_heat_from_its_element_eV": 0.0, "heat_of_solution_at_saturation_eV": 0.57, "change_of_volume_Å3_per_solute_atom": -5.9}, "structure": {"cell": {"a": 7.502, "b": 6.427, "c": 8.816}, "sites": [["Mn", "4c", 0, 0.0382, 0.25], ["Al", "8e", 0.1748, 0, 0], ["Al", "8f", 0, 0.3582, 0.1001], ["Al", "8g", 0.1834, 0.711, 0.25]], "relaxed_in": "r²SCAN", "starting_structure": "a calculated one from the Materials Project"}, "ground_state": {"method": "r²SCAN", "program": "dft", "energy_above_hull_meV_per_atom": 16, "magnetic_order": "antiferromagnetic"}, "notes_on_the_results": {"notes": ["Its heat of solution on Al1 is 0.30 eV, counted from Si (space group Fd-3m). That is for the growth of the host that favours the solute most, with a chemical potential, counted from the element at 0 K, of 0.00 eV for Al, in equilibrium with elemental Al. The heat would be 0.37 eV on Al2, 0.51 eV on Al3 and 1.52 eV on Mn, in the growth that favours each. At saturation the heat on Al1 is 0.57 eV, with chemical potentials, counted from the elements at 0 K, of −0.27 eV for Si and 0.00 eV for Al, in equilibrium with solid Mn₃Al₁₀ from the Materials Project and solid Mn₃Al₉Si from the Materials Project. The higher the heat at saturation, the less dissolves.", "With the Si on Al1, relaxing moves the nearest atoms: 2 Mn by 0.08 Å inwards; 9 Al by 0.01 Å inwards on average. The Si ends 0.03 Å off the site, and as nearest neighbours has 2 Mn at 2.48 Å and 9 Al at 2.59 to 2.89 Å. By the cell's stress and the host's bulk modulus, each atom of Si would shrink the crystal by 5.9 Å³, or 39% of a mean atom's volume. The Si has next to no moment.", "On Al2 the Si would change the volume by −4.8 Å³, and has 1 Mn at 2.36 Å and 10 Al at 2.53 to 2.88 Å. On Al3 it would change the volume by −4.5 Å³, and has 2 Mn at 2.41 to 2.53 Å and 9 Al at 2.74 to 2.95 Å. On Mn it would change the volume by +7.7 Å³, and has 10 Al at 2.52 to 2.81 Å.", "No site between the atoms was calculated. Each cell was relaxed again after the Si had been pushed 0.3 Å off its place, so that no symmetry could hold it. That gained no more than 0.02 eV. A lower form may still have been missed. Zero-point motion and the entropy of vibrations are left out."]}, "run_times": {"this_property": ["Choice of a supercell: 2 s on 16 vCPUs (Intel Xeon).", "r²SCAN single point (14 atoms, 768 k-points, spin-polarised): 29 s on 16 vCPUs (AMD EPYC).", "r²SCAN single point, 6 runs (spin-polarised): from 30 s (14 atoms, 768 k-points) to 4.3 min (56 atoms, 192 k-points) on 16 vCPUs (AMD EPYC), summing to 13 min.", "r²SCAN relaxation in a fixed cell, 12 runs (56 atoms, 3×3×3 k-mesh, spin-polarised): from 41 s (4 steps) to 1.7 min (5 steps) on 16 vCPUs (AMD EPYC), summing to 13 min.", "Together these used 7.1 vCPU-hours.", "Its runs, timed or not, include those on the perfect crystal, but not any shared ones behind its elements' energies and its competing phases."]}}